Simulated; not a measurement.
{"formula": "CsPO2S", "space_group": "P2_1/c", "property": "refractive index and optical absorption", "method": {"name": "r²SCAN by independent particles, moved to HSE06's gap, without excitons, local fields, phonons or spin–orbit coupling", "program": "dft", "known_error": "In our tests on 54 crystals with direct gaps over 1.2 eV, it missed the refractive index measured below the gap by 3% on average, while Abbe numbers were about a quarter too high, and absorption near the edge was often only half the measured."}, "notes": ["The remaining notes are on the crystal's structure and ground state.", "The gap in r²SCAN is typically 20 to 30% too narrow, by our tests."], "values": {"refractive_index_at_long_wavelengths": 1.69, "electronic_permittivity": 2.84, "refractive_index_at_589_nm": 1.71, "refractive_index_at_589_nm_by_polarisation": {"at 7° from a": 1.69, "along b": 1.71, "nearly perpendicular to the ab plane": 1.73}, "birefringence_at_long_wavelengths": 0.031, "birefringence_at_589_nm": 0.033, "abbe_number": 39, "onset_of_direct_absorption_at_1_per_μm_eV": 5.9, "onset_above_band_gap_eV": 0.32, "onset_of_direct_absorption_at_10_per_μm_eV": 6.28, "direct_absorption_at_589_nm_per_μm": 0, "efficiency_of_an_ideal_solar_cell_0.5_μm_thick_by_direct_absorption_percent": 0.0}, "structure": {"cell": {"a": 13.327, "b": 8.395, "c": 13.011, "beta": 91.77}, "sites": [["Cs", "4e", 0.0296, 0.215, 0.1612], ["Cs", "4e", 0.256, 0.4962, 0.9038], ["Cs", "4e", 0.4225, 0.2073, 0.6834], ["P", "4e", 0.1487, 0.6957, 0.6213], ["P", "4e", 0.2364, 0.0485, 0.9838], ["P", "4e", 0.366, 0.666, 0.6089], ["O", "4e", 0.1336, 0.6049, 0.7178], ["O", "4e", 0.1498, 0.5719, 0.5247], ["O", "4e", 0.2375, 0.1966, 0.0468], ["O", "4e", 0.262, 0.734, 0.118], ["O", "4e", 0.3375, 0.5548, 0.5103], ["O", "4e", 0.3848, 0.5675, 0.7025], ["S", "4e", 0.0565, 0.6315, 0.0826], ["S", "4e", 0.218, 0.0612, 0.8343], ["S", "4e", 0.4681, 0.6804, 0.0668]], "relaxed_in": "r²SCAN", "starting_structure": "a measured one from the Crystallography Open Database"}, "ground_state": {"method": "r²SCAN", "program": "dft", "energy_above_hull_meV_per_atom": 9, "magnetic_order": "none"}, "notes_on_the_results": {"notes": ["Every transition is moved up by 0.69 eV, which makes the least direct gap 5.58 eV, as in HSE06. That is also its band gap.", "The transition across r²SCAN's least direct gap, at Γ, is weak: its Kane energy 2|p|²/m is 0.44 eV, as a mean over polarisations. That is summed over the 2 transitions within about 0.03 eV of the lowest. The first transition at that point whose mean Kane energy is 1 eV or more lies 0.83 eV higher.", "Direct absorption that is under 1 per μm, but can still matter in a thick piece, begins at the least direct gap of 5.58 eV.", "Some polarisation reaches 1 per μm at 5.71 eV, and at 5.96 eV all of them do, a spread of 0.25 eV. The first polarisation lies along b and the last at 40° from c, 90° apart.", "Up to 13 eV, the mean ε₂, smoothed by 0.1 eV, has peaks of 2.8 at 6.8 eV, 3.2 at 7.8 eV, 2.8 at 9.3 eV and 2.8 at 11.2 eV.", "The onsets share the error of HSE06's gap. In our tests on crystals other than halides to which it gave 4 to 6 eV, HSE06 missed 14 measured band gaps by 0.4 eV on average, nearly always too narrow, and 28 edges of absorption by as much, either way."]}, "run_times": {"this_property": ["HSE06 single point with band energies (60 atoms, 4 k-points, bands at 6 k-points): 77 s on 32 vCPUs (AMD EPYC).", "r²SCAN single point with independent-particle optics (60 atoms, 18 k-points, 457 bands, k·p interpolation between the k-points): 1.8 min on 16 vCPUs (AMD EPYC).", "r²SCAN single point with independent-particle optics (60 atoms, 18 k-points, 1 k-point for the optics, 150 empty bands): 71 s on 16 vCPUs (AMD EPYC).", "Together these used 89 vCPU-minutes."]}}